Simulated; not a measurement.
{"material": "A monolayer of PbSnSeTe (Sn and Te above, Pb and Se below), of SnS's type", "series": ["Monolayers of SnS's type, with X and Te above, Pb and Se below: the element X changes", "Monolayers of SnS's type, with Sn and X above, Pb and Se below: the element X changes", "Monolayers of SnS's type, with Sn and Te above, Pb and X below: the element X changes"], "method": "Plane-wave PAW DFT in VASP, with static nuclei and a dipole correction, for a free-standing layer. It's relaxed in r²SCAN+rVV10 at 500 eV and 10×10 k-points, and everything is relaxed again in each of r²SCAN, PBEsol and LDA. In r²SCAN+rVV10 and r²SCAN, in which some of its forms have small gaps, the energies of its path and forms are instead from single points on those structures, with 20×20 k-points. The search's forms have no such points. The polar form's lattice is relaxed. HSE06 gives single points on the r²SCAN+rVV10 structures, at 350 eV and 8×8 k-points. Levels are generalised Kohn–Sham ones, on the mesh and the lines of symmetry, or for HSE06 on its mesh and at the main method's edges and valleys. Spin–orbit coupling is left out unless it's named, and starts with spin were tried in r²SCAN+rVV10. The layer's type of structure is assumed, and it may never have been made in that form. The polar form is tested by shaking it and relaxing it again without symmetry, in one cell. A reversal is the same in every cell, on the polar form's lattice. Its path is a climbing-image elastic band without symmetry, by way of the lowest of several forms that lie midway between the polarities. Any other of those that lies under that band's top gets a band too, and the lowest top, to within 1%, is the barrier. It's tested for a lower way beside it, by its curvatures or, if it's a midway form, by a shake. HSE06's barrier is only the highest of its energies at the summits and wells of r²SCAN+rVV10's path, and not its own saddle's. Real layers switch by nuclei and moving walls, so the barrier gives no coercive field or Curie temperature. The FFT grids are set by hand, so that compared runs share them, and VASP warns wherever one is under its accurate size.", "definitions": "The layer has two puckered planes, in a rectangular cell of 4 atoms. Its polar shift is the metals' along x (armchair), against the chalcogens that they face across the layer. The polarisation is the dipole per area, from Berry phases on the straight way from no shift, and the effective charge is a metal's share of that dipole over the shift. The potential's step is the electrostatic potential in the vacuum above less that below, and so is positive where the dipole points up. An electron's vacuum level is that much higher below than above. The barrier is the top of the path over the polar form, with that form's lattice held. A free lattice could instead turn its polar axis by way of the form with the shift along the diagonal, which lies far lower.", "known_errors": ["Against measurements, r²SCAN+rVV10's mean absolute error, as a share of their mean, is 0.4% for lattice constants (16 values; 8% in changes between like cases, with 15 of 16 the right way; mark met); 21% for polar displacements in the types of NbOI₂ and CuInP₂S₆ (8 values, mostly too low; 33% in changes between like cases, with 5 of 5 the right way; mark missed); 5% for the metals' pairing in NbOI₂'s type (3 values, mostly too high; 16% in changes between like cases, with 3 of 3 the right way; mark met); and it's right on whether one cell is polar, antipolar or centred for 17 of 17 compounds (mark met). The marks are our own, and were set beforehand. Nearly all those measurements are of bulk crystals, and some at room temperature. They don't include the lattices of SnS, SnSe, GeS or GeSe, on which the methods differ far more.", "Polarisations and barriers weren't checked against measurements. In an early sample of these monolayers, r²SCAN+rVV10's barriers differ from the RPA's by 4.6% (4 cases, mostly above, and 8% at worst). A barrier depends steeply on the lattice. Repeats with other shakes and four times the search found no lower form, and moved the relaxed barriers by up to 0.2 meV a cell in SnS, GeSe and In₂Se₃, and 2.5 meV (0.9%) in CuInP₂S₆.", "In an early sample, Quantum ESPRESSO differs from VASP by 0.1% (2 cases, mostly below, and 0.8% at worst) in the polarisation, and 3.0% (2 cases, and 47% at worst) in the barrier. Each such percentage is the sum of the differences' sizes over the sum of the values'. A later case can differ by more than the sample's worst.", "Band edges and gaps weren't checked against measurements. These methods' gaps, HSE06's included, are usually under a free layer's quasiparticle gap.", "That coupling would move an edge on those atoms by tenths of an eV, and usually narrow the gap."], "verdict": {"r²SCAN+rVV10": "The polar form is a local minimum.", "r²SCAN": "The polar form is a local minimum.", "PBEsol": "It has no polar well of 0.1 meV a cell or more.", "LDA": "It has no polar well of 0.1 meV a cell or more.", "methods_agree_on_whether_it_has_a_stable_polar_form": "no"}, "form_relaxed_from_a_polar_start": {"r²SCAN+rVV10": {"lattice_A": [4.478, 4.44], "thickness_A": 2.96, "polar_shift_A": 0.137}, "r²SCAN": {"lattice_A": [4.541, 4.451], "thickness_A": 2.96, "polar_shift_A": 0.212}, "PBEsol": {"lattice_A": [4.402, 4.401], "thickness_A": 3.01, "polar_shift_A": -0.002}, "LDA": {"lattice_A": [4.362, 4.362], "thickness_A": 2.98, "polar_shift_A": -0.001}, "r²SCAN+rVV10_bonds_A": ["Pb: 1 Te at 2.97, 2 Se at 3.03, 2 Se at 3.28", "Sn: 1 Se at 2.70, 2 Te at 3.10, 2 Te at 3.23"], "polarisation_pC_per_m": {"r²SCAN+rVV10": 124.0, "r²SCAN": 181.0, "HSE06": 121.0}, "effective_charge_e": {"r²SCAN+rVV10": 5.6, "r²SCAN": 5.4, "HSE06": 5.5}, "potential's_step_V": {"r²SCAN+rVV10": -0.525, "r²SCAN": -0.546, "PBEsol": -0.403, "LDA": -0.366, "HSE06": -0.542}, "gap_eV": {"r²SCAN+rVV10": 0.842, "r²SCAN": 0.952, "PBEsol": 0.556, "LDA": 0.507, "HSE06": 1.02}, "valence_and_conduction_edges_against_the_vacuum_above_eV": {"r²SCAN+rVV10": [-4.335, -3.493], "r²SCAN": [-4.399, -3.447], "PBEsol": [-4.183, -3.627], "LDA": [-4.299, -3.793], "HSE06": [-4.43, -3.409]}, "their_places": {"r²SCAN+rVV10": ["0.83 of the way from Γ to X", "0.11 of the way from X to S"], "HSE06": ["0.83 of the way from Γ to X", "0.11 of the way from X to S"]}}, "other_forms'_energies_on_that_lattice_meV_per_cell": {"with no polar shift": {"r²SCAN+rVV10": 2.34, "r²SCAN": 12.1, "PBEsol": 0.0, "LDA": 0.0}, "with the shift turned along y": {"r²SCAN+rVV10": 1.46, "r²SCAN": 8.12}, "with the cell's two metals shifted opposite ways": {"r²SCAN+rVV10": "relaxes to the polar form", "r²SCAN": "relaxes to the polar form", "PBEsol": "relaxes to no shift", "LDA": "relaxes to no shift"}, "relaxed from a start with the two planes slid opposite ways, and the metals close together between the chalcogens": {"r²SCAN+rVV10": "relaxes to the polar form", "r²SCAN": 328.15, "PBEsol": "relaxes to no shift", "LDA": "relaxes to no shift"}}, "other_forms'_energies_on_their_own_lattices_meV_per_cell": {"with no polar shift": {"r²SCAN+rVV10": 1.42, "r²SCAN": 6.43, "PBEsol": 0.0, "LDA": 0.0}, "with the shift along the diagonal": {"r²SCAN+rVV10": 0.52, "r²SCAN": 2.52, "PBEsol": "relaxes to no shift", "LDA": "relaxes to no shift"}}, "reversal_with_the_lattice_held": {"methods_agree_that_the_top_is_above_the_polar_form": "yes", "route": {"r²SCAN+rVV10": "Relaxed along its whole length. At its top the shift is turned along y.", "r²SCAN": "Relaxed along its whole length. At its top the shift is turned along y."}, "r²SCAN+rVV10_path": {"distance_over_all_atoms_A": [0.0, 0.04, 0.09, 0.13, 0.17, 0.21, 0.27, 0.31, 0.36, 0.4], "energy_meV_per_cell": [0.0, 0.2, 0.9, 1.3, 1.4, 1.4, 1.4, 1.0, 0.3, 0.0], "polar_shift_A": [0.14, 0.12, 0.09, 0.06, 0.02, -0.01, -0.06, -0.09, -0.12, -0.14], "bonds_at_the_top_A": ["Pb: 1 Te at 2.96, 1 Se at 3.04, 1 Se at 3.08, 1 Se at 3.23, 1 Se at 3.27", "Sn: 1 Se at 2.70, 1 Te at 3.10, 1 Te at 3.12, 1 Te at 3.20, 1 Te at 3.22"], "largest_force_left_at_the_top_eV_per_A": 0.002}}, "other_forms_in_larger_cells": {"search": "The learned potential PET-MAD relaxed 96 shaken starts in cells of 1×1, 2×1, 1×2, 3×1 and 2×2, on the polar form's lattice. r²SCAN+rVV10 then roughly relaxed its lowest other forms, which can lead back to one that is listed above.", "r²SCAN+rVV10": [{"cell": "2×2", "energy_over_the_polar_form_meV_per_cell": 3.0, "space_group_within_0.1_A": "P4mm", "size_of_its_step_V": 0.51, "thickness_A": 2.97}, {"cell": "2×2", "energy_over_the_polar_form_meV_per_cell": 1.0, "space_group_within_0.1_A": "Cm", "size_of_its_step_V": 0.52, "thickness_A": 2.97}]}, "r²SCAN+rVV10_structure_relaxed_from_a_polar_start": {"cell_A": [[4.4777, 0.0, 0.0], [0.0, 4.4397, 0.0], [0.0, 0.0, 17.0]], "fractional_positions": {"Sn": "0.0474 0.0000 0.5740", "Pb": "0.5692 0.5000 0.4130", "Te": "0.5266 0.5000 0.5873", "Se": "0.0290 0.0000 0.4150"}}, "run_times": ["r²SCAN+rVV10 relaxation in VASP, 12 runs (4 atoms): 74 to 1,824 s each on 16 vCPUs (AMD EPYC).", "r²SCAN+rVV10 single point and bands in VASP (4 atoms): 120 s on 32 vCPUs (AMD EPYC).", "r²SCAN+rVV10 relaxation in VASP (4 atoms): 231 s on 8 vCPUs (AMD EPYC).", "r²SCAN+rVV10 elastic band in VASP, 3 runs (4 atoms): 391 to 2,037 s each on 32 vCPUs (AMD EPYC, Intel Xeon).", "r²SCAN+rVV10 Berry phases in VASP (4 atoms): 406 s on 32 vCPUs (AMD EPYC).", "r²SCAN+rVV10 single points in VASP, 17 runs (4 atoms): 137 to 504 s each on 32 vCPUs (AMD EPYC, Intel Xeon).", "r²SCAN+rVV10 single points in VASP, 2 runs (4 to 16 atoms): 116 to 452 s each on 16 vCPUs (AMD EPYC, Intel Xeon).", "r²SCAN relaxation in VASP, 10 runs (4 atoms): 165 to 1,104 s each on 16 vCPUs (AMD EPYC, Intel Xeon).", "r²SCAN single point and bands in VASP (4 atoms): 81 s on 32 vCPUs (AMD EPYC).", "r²SCAN relaxation in VASP (4 atoms): 218 s on 8 vCPUs (AMD EPYC).", "r²SCAN elastic band in VASP, 3 runs (4 atoms): 536 to 1,955 s each on 32 vCPUs (AMD EPYC).", "r²SCAN Berry phases in VASP (4 atoms): 370 s on 32 vCPUs (AMD EPYC).", "r²SCAN single points in VASP, 17 runs (4 atoms): 92 to 337 s each on 32 vCPUs (AMD EPYC, Intel Xeon).", "r²SCAN single points in VASP (4 atoms): 208 s on 16 vCPUs (AMD EPYC).", "PBEsol relaxation in VASP, 6 runs (4 atoms): 53 to 1,349 s each on 8 vCPUs (AMD EPYC).", "PBEsol single point and bands in VASP (4 atoms): 98 s on 16 vCPUs (AMD EPYC).", "PBEsol single point and bands with spin–orbit coupling in VASP (4 atoms): 223 s on 32 vCPUs (AMD EPYC).", "PBEsol relaxation in VASP (4 atoms): 304 s on 16 vCPUs (Intel Xeon).", "LDA relaxation in VASP, 6 runs (4 atoms): 46 to 1,157 s each on 8 vCPUs (AMD EPYC, Intel Xeon).", "LDA single point and bands in VASP (4 atoms): 63 s on 16 vCPUs (Intel Xeon).", "LDA relaxation in VASP (4 atoms): 454 s on 16 vCPUs (AMD EPYC).", "HSE06 single point in VASP, 3 runs (4 atoms): 922 to 1,376 s each on 32 vCPUs (AMD EPYC, Intel Xeon).", "r²SCAN+rVV10 single points with spin in VASP, 2 runs (4 atoms): 439 to 655 s each on 16 vCPUs (AMD EPYC).", "HSE06 Berry phases in VASP (4 atoms): 2,109 s on 16 vCPUs (AMD EPYC).", "a search for other forms with the learned potential PET-MAD (16 atoms): 72 s on 16 vCPUs (AMD EPYC).", "r²SCAN+rVV10 relaxation in VASP, 2 runs (16 atoms): 694 to 878 s each on 32 vCPUs (AMD EPYC)."]}